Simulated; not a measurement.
{"formula": "La2PdGe3", "space_group": "Fmmm", "property": "electric field gradients and quadrupole couplings", "method": {"name": "r²SCAN", "program": "our DFT code", "known_error": "In our tests on 74 crystals, 83 quadrupole couplings of various elements lay typically 10% from the measured ones, and within 25% four times in five, though small ones can be far off."}, "notes": ["The gradients are for atoms at rest. Vzz is the tensor's principal value of largest size. A coupling is the size of eQVzz/h, for the isotope's tabulated quadrupole moment Q (Stone, IAEA, INDC(NDS)-0833, 2021). A site's number counts its element's sites in the structure's order.", "The gradient at Pd is what is left of large parts that cancel. In our repeats of gradients over 0.3 × 10²¹ V/m² that passed our other checks, our DFT code's and VASP's sizes differed by over a quarter at 3 of 36 sites of Pd and 12 of 55 of Pt."], "caution": "Some of these results are doubtful; see the notes after them.", "structure": {"cell": {"a": 8.597, "b": 8.75, "c": 14.839}, "sites": [["La", "8f", 0.25, 0.25, 0.25], ["La", "8h", 0, 0.2472, 0], ["Pd", "8i", 0, 0, 0.3336], ["Ge", "8i", 0, 0, 0.1677], ["Ge", "16n", 0.2481, 0, 0.4161]], "relaxed_in": "r²SCAN", "starting_structure": "a calculated one from the Alexandria database"}, "values": {"sites": {"La1": {"Vzz_1e21_V_per_m2": 1.88, "asymmetry": 0.15, "Vzz_axis": "along c", "isotope": "139La", "quadrupole_coupling_size_MHz": 9.38, "highest_NQR_line_MHz": 2.0}, "La2": {"Vzz_1e21_V_per_m2": -1.45, "asymmetry": 0.11, "Vzz_axis": "along c", "isotope": "139La", "quadrupole_coupling_size_MHz": 7.24, "highest_NQR_line_MHz": 1.55}, "Pd": {"Vzz_1e21_V_per_m2": 8.33, "asymmetry": 0.03, "isotope": "105Pd", "quadrupole_coupling_size_MHz": 133, "highest_NQR_line_MHz": 39.9}, "Ge1": {"Vzz_1e21_V_per_m2": 8.61, "asymmetry": 0.7, "isotope": "73Ge", "quadrupole_coupling_size_MHz": 40.8, "highest_NQR_line_MHz": 6.52}, "Ge2": {"Vzz_1e21_V_per_m2": 8.21, "asymmetry": 0.56, "isotope": "73Ge", "quadrupole_coupling_size_MHz": 38.9, "highest_NQR_line_MHz": 6.32}}}, "ground_state": {"method": "r²SCAN", "program": "our DFT code", "energy_above_hull_meV_per_atom": 0, "magnetic_order": "none"}, "notes_on_the_results": {"notes": ["At Pd, Ge1 and Ge2, a coarser mesh of k-points may change the gradient by up to a quarter, or by 0.04 × 10²¹ V/m² where it is small."]}, "run_times": {"this_property": ["Our DFT code, r²SCAN single point with electric field gradients, 2 runs (12 atoms): 11 s (360 k-points) and 21 s (720 k-points) on 16 vCPUs (AMD EPYC)."]}}